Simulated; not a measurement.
{"property": "binding of a point defect to a dislocation", "host": "Si", "host_structure": "diamond-cubic", "dislocation": "30° Shockley partial", "burgers_vector": "1/6⟨112⟩, 2.22 Å long", "line": "⟨110⟩", "glide_plane": "{111}", "form": "glide set, with its core atoms paired along the line", "defect": "Tl in place of Si", "series": ["Substitutes for Si, and its vacancy, at the 30° Shockley partial in Si, by defect", "Tl in place of Si at the dislocations of Si, by dislocation", "Substitutional Tl at the 30° Shockley partial in diamond-cubic elements, by host"], "definition": "The defect's energy in the perfect crystal less that at its best place found at the core, each over the same cell without it, so that a positive value means attraction. The defect is defined by the atoms added and removed, and may take any shape. The main value has the Fermi level at the middle of each method's own gap, and on each side the charge that HSE06 makes stable there, among those found. The cores' own bands keep their filling.", "cell": "A periodic cell of 576 atoms, 15.4 Å long along the line, has two straight dislocations of opposite sign, joined by a ribbon of intrinsic stacking fault. Each lies 18 Å from the nearest other, and the cell was strained to cancel its mean stress, except along the line. One dislocation takes the defect.", "method": "Plane-wave PAW DFT in our DFT code, at 0 K, with no vibrations or spin–orbit coupling. Every run has a cutoff of 330 eV (the middle of its fade, and below the program's default for many elements) and Gaussian smearing of 0.01 eV. r²SCAN relaxed the structures, at its own lattice. The values in HSE06 and a dielectric-dependent r²SCAN hybrid (8.5% exact exchange, which is 1/ε∞ in r²SCAN) are single points on those. Each supercell's energy follows our DFT code's search for lower electronic states, magnetic ones included. The reference is a perfect supercell of 576 atoms with the same length along the line. Forces are under 0.02 eV/Å, at the k-point (¼, ¼, ¼). Charged cells have Kumagai and Oba's correction, with r²SCAN's static permittivity (a mean of 11.7), and the two cells are aligned by the potential at the atoms farthest from the cores. A charge counts only where our own test finds its carriers bound to the defect, and not spread through the cell or along a core. A carrier that only a hybrid's own relaxation would trap is missed.", "search": "At the core the learned potential PET-MAD made 79 relaxations, from unlike sites and from random leaps. At each charge of the main search another learned potential relaxed 59 starts. DFT relaxed 18 structures: the lowest of those and some sites picked for their strain or bonding, and at other charges its own lowest and some with a bond opened. The perfect crystal was searched likewise, with 5 in DFT.", "known_errors": "This kind of calculation missed its small check against measurements. In Si, r²SCAN binds neutral O 44% and neutral B 90% more strongly than measured, and neutral Au 53% more weakly, though measurements average over sites. A weaker check of sites, mostly against images of nitride alloys, passed with 9 of 10: in eight cases in GaN, AlN and diamond (four from one experiment) r²SCAN puts the solute on the observed side of the core, as its size alone would, and in GaN it picks the dislocation that gathers more Al, but not the one that gathers more Mg. Binding energies in other hosts, and the charge levels, are unchecked. In 15 repeats, a cell with 1.8 times the atoms changed r²SCAN's binding by 0.025 eV (3%) on average, and by up to 0.08 eV (20%) for a charged dopant in GaAs. In 5, a longer line changed it by 0.016 eV (1%) on average. In 29 random cases, two searches from different seeds, one twice as wide and neither with exchanges of atoms, gave main values within 0.05 eV in 25. For a vacancy and an interstitial in SiC they differed by 0.6 and 0.7 eV (19 and 66%). In 6 cases the energy at some charge differed by over 0.1 eV, so the other charges and the levels are less sure. On 67 bindings in 14 semiconductors, r²SCAN in VASP differed by 0.024 eV (2%) on average, and at most by 0.18 eV (43%), for Cu in InP. That leaves out five in which VASP ended in another spin state, and those in which it gave no value. In 58 tests of r²SCAN, PBEsol and RPBE on small cells, these settings gave forces within 0.5% of those at 600 eV with the default cores.", "charge": {"at_the_core": -1, "in_the_perfect_crystal": -1}, "binding_energy_eV": {"r²SCAN": 0.52, "HSE06": 0.53, "dielectric-dependent r²SCAN hybrid": 0.53}, "agreement": "All find attraction. They span 0.01 eV, or 2% of their mean size.", "by_charge": {"+3": {"r²SCAN at the core": "leaves holes in a band", "r²SCAN in the perfect crystal": "leaves holes in a band"}, "+1": {"r²SCAN at the core": "4 Si at 2.57–2.66 Å, 0.0 μB", "r²SCAN in the perfect crystal": "4 Si at 2.52–2.60 Å, 0.0 μB", "binding_eV": {"r²SCAN": 0.89, "HSE06": 1.02}}, "0": {"r²SCAN at the core": "4 Si at 2.56–2.65 Å, 1.0 μB", "r²SCAN in the perfect crystal": "4 Si at 2.53–2.59 Å, 1.0 μB", "binding_eV": {"r²SCAN": 0.74, "HSE06": 0.8}}, "−1": {"r²SCAN at the core": "4 Si at 2.54–2.58 Å, 0.0 μB", "r²SCAN in the perfect crystal": "4 Si at 2.53 Å, 0.0 μB", "binding_eV": {"r²SCAN": 0.52, "HSE06": 0.53}}}, "charge_levels": {"about": "Transitions between the charges that count, in eV above the perfect crystal's valence edge, so with no shallow, hydrogen-like ones. HSE06 has only the charges that r²SCAN makes stable in or near its gap, at the core or in the crystal. The core's are given only within the window in which the clean core stays neutral, as judged by the clean array's bands and by opening a bond to trap two carriers.", "r²SCAN": {"crystal's_gap": 0.77, "in_the_perfect_crystal": {"0/−1": 0.11}, "window": [0.14, 0.73], "at_the_core": {"0/−1": 0.32}, "binding_eV_with_the_Fermi_level_at_the_window's_ends": [0.71, 0.52]}, "HSE06": {"crystal's_gap": 1.15, "in_the_perfect_crystal": {"0/−1": 0.2}, "window": [0.16, 1.11], "at_the_core": {"+1/0": 0.2, "0/−1": 0.47}, "binding_eV_with_the_Fermi_level_at_the_window's_ends": [0.84, 0.53]}}, "by_place": {"about": "r²SCAN's binding at each unlike place that it relaxed, with the charge −1 there and in the perfect crystal.", "columns": ["x from the core's middle (Å)", "y", "the clean site's volume (% over the crystal's)", "nearest atoms", "binding (eV)"], "rows": [[-0.5, -3.2, 5.3, "4 Si at 2.54–2.58 Å", 0.52], [-0.5, -3.2, 3.7, "4 Si at 2.54–2.59 Å", 0.51], [1.9, -0.2, 8.2, "4 Si at 2.55–2.61 Å", 0.47], [1.7, -2.5, 5.3, "4 Si at 2.56–2.57 Å", 0.46], [-1.8, -0.2, 8.3, "4 Si at 2.54–2.60 Å", 0.42], [0.1, 0.8, 1.1, "4 Si at 2.51–2.72 Å", 0.26], [-9.5, -8.8, 0.1, "4 Si at 2.53 Å", 0.01, "between the dislocations"], [-1.1, 4.0, -5.0, "4 Si at 2.48–2.54 Å", -0.37]]}, "structures_in_r²SCAN": {"about": "Of the main states. Atoms are given in Å from the guest, with z along the line, and at the core y normal to {111}. The crystal's nearest neighbours are 2.36 Å apart. A Löwdin charge depends on its basis, and suits only a comparison of the two places.", "clean_core": {"period_ang": 7.7, "in_7.70_ang_of_line": {"rings_of_3_4_5_or_7_atoms": {"5": 3}, "atoms_without_their_four_usual_neighbours": {}}, "shortest_and_longest_bonds_ang": {"Si–Si": [2.31, 2.46]}, "least_and_greatest_bond_angle_deg": [90, 126]}, "at_the_core": {"ang_from_the_core's_middle": 3.2, "side": "away from the extra half-plane (stretched)", "clean_site's_Voronoi_volume_percent_over_the_crystal's": 5.3, "clean_site's_neighbours": {"Si": 4}, "electron's_potential_energy_at_the_clean_site_over_the_far_atoms'_eV": -0.22, "nearest_atoms": "4 Si at 2.54–2.58 Å", "ang_off_its_site": 0.09, "host_atoms_that_moved_over_0.3_bonds": 0, "Lowdin_charge_e": -0.2, "moment_added_to_the_cell_muB": 0.0, "charge_correction_eV": 0.06, "atoms": ["Tl 0.00 0.00 0.00", "Si -1.30 0.76 2.05", "Si -1.30 0.78 -2.08", "Si -0.02 -2.58 0.14", "Si 2.42 0.74 0.51", "Si 3.42 -0.11 -1.45", "Si -1.54 3.05 1.60", "Si -0.03 -0.03 -3.82", "Si 1.10 -3.29 -1.75", "Si -0.02 -0.03 3.93", "Si -3.47 -0.11 1.87", "Si -2.27 -3.29 0.03", "Si -3.48 -0.10 -2.05", "Si 1.10 -3.29 2.10", "Si 2.52 3.06 0.94", "Si 2.26 0.67 -3.38", "Si -1.42 3.09 -2.43", "Si 3.45 -0.13 2.40"]}, "in_the_perfect_crystal": {"nearest_atoms": "4 Si at 2.53 Å", "ang_off_its_site": 0.0, "host_atoms_that_moved_over_0.3_bonds": 0, "Lowdin_charge_e": -0.22, "moment_added_to_the_cell_muB": 0.0, "charge_correction_eV": 0.06, "atoms": ["Tl 0.00 0.00 0.00", "Si 1.20 -0.85 2.06", "Si 1.20 -0.85 -2.06", "Si -2.39 -0.84 0.00", "Si 0.00 2.53 0.00", "Si 0.02 -0.01 3.88", "Si 0.02 -0.01 -3.88", "Si -2.26 -3.17 0.00", "Si -3.38 -0.01 1.93", "Si -3.38 -0.01 -1.94", "Si -1.11 3.19 1.93", "Si 2.24 3.19 0.00", "Si -1.11 3.19 -1.93", "Si 1.14 -3.17 1.96", "Si 1.14 -3.17 -1.96", "Si 3.37 -0.01 1.96", "Si 3.37 -0.01 -1.96"]}}, "run_times": ["r²SCAN relaxation of the host alone in the dipole's cell, with a search for lower electronic states, in our DFT code (576 atoms): 293 s on 32 vCPUs (AMD EPYC).", "a search of a defect's sites and shapes, with the learned potential PET-MAD, 2 runs (576 atoms): 245 to 314 s each on 16 vCPUs (AMD EPYC).", "r²SCAN relaxation of the defect in the dipole's cell, with a search for lower electronic states, in our DFT code, 18 runs (576 atoms): 26 to 126 s each on one H100.", "relaxations with a learned potential, and not DFT, 8 runs (576 atoms): 3 to 13 s each on one shared H100.", "HSE06 single point of the defect in the dipole's cell, with a search for lower electronic states, in our DFT code, 3 runs (576 atoms): 47 to 50 s each on one H100.", "HSE06 single point of the host alone in the dipole's cell, with a search for lower electronic states, in our DFT code (576 atoms): 46 s on one H100.", "r²SCAN relaxation of carriers that the clean core traps, in the dipole's cell, with a search for lower electronic states, in our DFT code, 2 runs (576 atoms): 335 to 360 s each on 32 vCPUs (AMD EPYC).", "dielectric-dependent r²SCAN hybrid single point of the defect in the dipole's cell, with a search for lower electronic states, in our DFT code (576 atoms): 61 s on one H100.", "dielectric-dependent r²SCAN hybrid single point of the host alone in the dipole's cell, with a search for lower electronic states, in our DFT code (576 atoms): 57 s on one H200.", "r²SCAN relaxation of the host alone in the perfect supercell, with a search for lower electronic states, in our DFT code (576 atoms): 321 s on 32 vCPUs (AMD EPYC).", "r²SCAN relaxation of the defect in the perfect supercell, with a search for lower electronic states, in our DFT code, 5 runs (576 atoms): 27 to 58 s each on one H100.", "HSE06 single point of the defect in the perfect supercell, with a search for lower electronic states, in our DFT code, 3 runs (576 atoms): 47 to 176 s each on one H100.", "HSE06 single point of the host alone in the perfect supercell, with a search for lower electronic states, in our DFT code (576 atoms): 47 s on one H100.", "dielectric-dependent r²SCAN hybrid single point of the defect in the perfect supercell, with a search for lower electronic states, in our DFT code (576 atoms): 61 s on one H100.", "dielectric-dependent r²SCAN hybrid single point of the host alone in the perfect supercell, with a search for lower electronic states, in our DFT code (576 atoms): 56 s on one H200."]}